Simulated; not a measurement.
{"formula": "Sn2P3O10", "space_group": "P2_1/m", "property": "relaxed structure and formation energy", "method": {"name": "r²SCAN", "program": "dft", "known_error": "On oxides and halides in our tests, it missed measured formation enthalpies by 0.07 eV per atom and volumes by 1% on average. Its competing phases and elements may have used any of our builds. Put on one zero, their energies agreed within 0.13 meV per atom in nine of ten, but about one magnetic run in fifty ended in another state."}, "notes": ["A learned potential took the relaxation's first steps, and DFT finished it. No distortion of lower symmetry was looked for, except any that an order of spins or orbitals brings, so the crystal may be unstable against one.", "The values with spin–orbit coupling rest on a further run, with no atom moved. All the others leave it out.", "The hull is built from a list of measured and predicted phases of these elements, in the same method. Most of those were relaxed by a learned potential and then loosely by DFT, which in a few left the potential's cell as it was.", "The states at the Fermi level are averaged over about 0.1 eV.", "A label such as P1 counts that element's sites, in the structure's order.", "The formation energy is relative to grey Sn, black P (measured enthalpies usually start from red P or else from white P, which lies higher) and O₂ molecules.", "The relaxed crystal is itself among the listed phases, one from the Materials Project."], "values": {"formation_energy_eV_per_atom": -2.039, "energy_above_hull_meV_per_atom": 103, "cohesive_energy_eV_per_atom": 5.04, "band_gap_eV": 0.0, "states_at_fermi_level_per_eV_per_atom": 0.12, "unenhanced_sommerfeld_coefficient_mJ_per_K2_per_mol_of_atoms": 0.29, "density_g_per_cm3": 3.8, "volume_Å3_per_atom": 14.28, "magnetic_order": "none", "formation_energy_with_spin_orbit_eV_per_atom": -2.035, "band_gap_with_spin_orbit_eV": 0.0, "states_at_fermi_level_with_spin_orbit_per_eV_per_atom": 0.12, "dimensions_of_bonding": 3, "is_polar": false, "nearest_neighbours_Å": {"P–O": 1.5, "Sn–O": 2.08}, "neighbours": {"Sn": "5 O at 2.08 to 2.48 Å", "P1, P2 and P3": "4 O at 1.50 to 1.60 Å", "O1 and O4": "1 P at 1.54 Å and 2 Sn at 2.43 to 2.48 Å", "O2 and O3": "2 P at 1.58 to 1.60 Å (140 to 142° apart)", "O5, O6 and O7": "1 P at 1.50 to 1.52 Å and 1 Sn at 2.08 to 2.19 Å (P–O–Sn 138 to 150°)"}, "shortest_distances_of_other_pairs_Å": {"Sn–Sn": 3.11}, "lowest_mixture_of_other_formulas": [{"formula": "SnP2O7", "space_group": "P-1", "share_of_atoms": 0.571, "formation_energy_eV_per_atom": -2.238, "structure_is_from": "the Materials Project"}, {"formula": "Sn2P2O7", "space_group": "P-1", "share_of_atoms": 0.419, "formation_energy_eV_per_atom": -2.061, "structure_is_from": "the Materials Project"}, {"formula": "P", "share_of_atoms": 0.009}], "energy_above_that_mixture_meV_per_atom": 103}, "structure": {"cell": {"a": 5.062, "b": 9.355, "c": 9.284, "beta": 102.98}, "sites": [["Sn", "4f", 0.0477, 0.0401, 0.3451], ["P", "2e", 0.2522, 0.25, 0.8571], ["P", "2e", 0.4509, 0.25, 0.187], ["P", "2e", 0.5017, 0.25, 0.5941], ["O", "2e", 0.2176, 0.25, 0.491], ["O", "2e", 0.4498, 0.25, 0.0147], ["O", "2e", 0.4752, 0.25, 0.7629], ["O", "2e", 0.7552, 0.25, 0.2592], ["O", "4f", 0.0923, 0.1133, 0.8339], ["O", "4f", 0.3085, 0.1139, 0.217], ["O", "4f", 0.3545, 0.6139, 0.4267]], "relaxed_in": "r²SCAN", "before_relaxation": {"source": "a calculated one from the Materials Project", "space_group": "P2_1/m", "cell": {"a": 5.165, "b": 9.461, "c": 9.412, "beta": 102.27}, "sites": [["Sn", "4f", 0.0482, 0.0431, 0.3407], ["P", "2e", 0.2633, 0.25, 0.8527], ["P", "2e", 0.4485, 0.25, 0.1792], ["P", "2e", 0.5128, 0.25, 0.5906], ["O", "2e", 0.2328, 0.25, 0.4897], ["O", "2e", 0.4574, 0.25, 0.0086], ["O", "2e", 0.4852, 0.25, 0.7588], ["O", "2e", 0.7464, 0.25, 0.2535], ["O", "4f", 0.1056, 0.1138, 0.8312], ["O", "4f", 0.3061, 0.1138, 0.207], ["O", "4f", 0.3433, 0.6144, 0.4303]]}}, "notes_on_the_results": {"notes": ["Through its 5 O, Sn shares an edge with 1 Sn, and corners with 5 P. Through its 4 O, P1 shares corners with 2 Sn and 2 P (P–O–P 140 to 142°). Through their 4 O, P2 and P3 each share corners with 4 Sn and 1 P (P–O–P 140 to 142°).", "Learned potentials relaxed some other structures of this formula and put them higher, and DFT didn't calculate them, so one may still be lower. The nearest are in space groups P2_1/c and C2/c, and are estimated to lie about 50 and 80 meV per atom higher.", "No lower state came from starting with parallel or opposed spins.", "Its Fermi level lies about 0.6 eV above a gap of about 0.4 eV, with 2 electrons between them for every 30 atoms, and about 0.4 eV below a gap of about 2.6 eV, with 2 holes between them for every 30 atoms.", "With spin–orbit coupling it has no gap, as the last band that the electrons could fill and the next overlap by at least 0.09 eV. Without it there is none, as they overlap by at least 0.09 eV. The two overlaps come from different k-points, so a change in them needn't all be the coupling's."]}, "run_times": {"relaxation_and_ground_state": ["The learned potential PET-MAD, first guess at the structure, which DFT may not use (30 atoms): 13 s on 4 vCPUs (Intel Xeon).", "r²SCAN single point, 11 runs: from 6 s (30 atoms, 54 k-points, light settings) to 35 s (30 atoms, 54 k-points, spin-polarised, light settings) on 16 vCPUs, summing to 2.9 min.", "r²SCAN relaxation (30 atoms, 96 k-points, 9 steps): 22 s on 16 vCPUs (AMD EPYC).", "r²SCAN single point with band energies (30 atoms, 126 k-points, bands at 175 k-points): 37 s on 16 vCPUs (Intel Xeon).", "r²SCAN single point with density of states (30 atoms, 54 k-points, 432-point k-mesh for the density of states): 24 s on 16 vCPUs (AMD EPYC).", "r²SCAN+SOC single point with density of states (30 atoms, 54 k-points, 432-point k-mesh for the density of states): 28 min on 16 vCPUs (Intel Xeon).", "r²SCAN+SOC single point with band energies (30 atoms, 54 k-points, bands at 13 k-points): 26 s on 16 vCPUs (AMD EPYC).", "Together these used 8.7 vCPU-hours."]}}